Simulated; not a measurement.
{"formula": "MgPSe2S", "space_group": "C2/m", "property": "one free layer's structure and bands, and the energy to peel it off the crystal", "method": {"name": "r²SCAN+rVV10, with HSE06 for the gap that is marked so", "program": "dft", "known_error": "In our tests its exfoliation energies lay within the wide scatter of measurements for three crystals and 35% under the one measurement for a fourth, the gaps of 11 monolayers were on average a fifth narrower than tunnelling spectra give on a substrate (which itself narrows them), and the ionisation energies of three dichalcogenides were within 0.15 eV of the usual values on a substrate, so that with the narrow gaps their affinities came out 0.4 to 0.6 eV too large, while wide-gap BN's ionisation energy was 1.5 eV too small. Those tests were all without HSE06."}, "notes": ["Here k is in the reciprocal vectors of the layer's cell.", "The layer's values leave out spin–orbit coupling.", "The shortest contact between the crystal's layers is Se–Se.", "The layer was relaxed with about 14 Å of vacuum between its images, keeping its symmetry, and wasn't tested for distortions or unstable vibrations. Its cell is converged to about 0.3% by its stress, with any steps made between relaxations in fixed cells.", "The space group and the ground state are the bulk crystal's, as are the sizes of the errors in the later notes, though their warnings about the method hold for the layer too.", "The remaining notes are on the crystal's structure and ground state.", "The gap in r²SCAN+rVV10 is typically 20 to 30% too narrow, by our tests."], "caution": "Some of these results are doubtful; see the notes after them.", "values": {"exfoliation_energy_meV_per_Å2": 15.0, "exfoliation_energy_meV_per_atom": 51, "layer_band_gap_eV": 2.68, "layer_gap_is_direct": true, "layer_valence_top_at": "a point near k = (0.31, 0.35)", "layer_conduction_bottom_at": "a point near k = (0.31, 0.35)", "layer_band_gap_hse06_eV": 3.27, "layer_ionisation_energy_eV": 6.39, "layer_electron_affinity_eV": 3.71, "layer_magnetic_order": "none", "layer_thickness_between_outermost_nuclei_Å": 3.48, "layer_strain_when_freed_percent": {"least": -0.2, "greatest": 0.1}, "layer_spacing_in_the_crystal_Å": 6.71, "shortest_contact_between_layers_Å": 3.82}, "structure": {"free_layer": {"layer_group_in_its_standard_setting": "c2/m11", "cell": {"a": 6.234, "b": 6.309, "gamma": 119.61}, "columns": ["element", "x", "y", "height_Å"], "atoms": [["Mg", 0.1644, 0.3288, 0.0], ["Mg", 0.8356, 0.6712, 0.0], ["P", 0.5092, 0.0, -1.103], ["P", 0.4908, 0.0, 1.103], ["Se", 0.1744, 0.6703, -1.74], ["Se", 0.5041, 0.3297, -1.74], ["Se", 0.4959, 0.6703, 1.74], ["Se", 0.8256, 0.3297, 1.74], ["S", 0.827, 0.0, -1.569], ["S", 0.173, 0.0, 1.569]], "relaxed_in": "r²SCAN+rVV10"}, "bulk_crystal": {"cell": {"a": 6.226, "b": 10.993, "c": 6.979, "beta": 105.9}, "sites": [["Mg", "4g", 0, 0.1645, 0], ["P", "4i", 0.4583, 0, 0.8356], ["Se", "8j", 0.2405, 0.3353, 0.259], ["S", "4i", 0.2449, 0, 0.2342]], "relaxed_in": "r²SCAN+rVV10", "starting_structure": "a calculated one, made by putting other elements into a structure from the Materials Project or the Crystallography Open Database and relaxing it with the learned potential PET-OMat"}}, "ground_state": {"method": "r²SCAN+rVV10", "program": "dft", "energy_above_hull_meV_per_atom": 3, "magnetic_order": "none"}, "notes_on_the_results": {"notes": ["Where the edges lie is less sure than the gap, since other valleys may come close.", "In HSE06, by the DFT code, at the same positions and without spin–orbit coupling, the layer's gap is 3.27 eV, direct or nearly so. The crystal's gap in HSE06 is 3.13 eV."]}, "run_times": {"this_property": ["r²SCAN+rVV10 single point, 9 runs (10 atoms): from 4 s to 22 s (both of those: 4×4×4 k-mesh) on 4 vCPUs, summing to 1.8 min.", "r²SCAN+rVV10 relaxation in a fixed cell, 3 runs (10 atoms, 16 k-points, cell with vacuum): from 5 s to 9 s (both of those: 6 steps) on 16 vCPUs, summing to 22 s.", "r²SCAN+rVV10 relaxation in a fixed cell (10 atoms, 16 k-points, cell with vacuum, 6 steps): 14 s on 4 vCPUs (Intel Xeon 6975P-C).", "r²SCAN+rVV10 single point with band energies, 3 runs (10 atoms, 16 k-points, cell with vacuum): from 7 s (bands at 26 k-points) to 19 s (bands at 90 k-points) on 16 vCPUs (AMD EPYC), summing to 36 s.", "HSE06 single point with band energies (10 atoms, 30 k-points, bands at 3 k-points, cell with vacuum): 27 s on 32 vCPUs (AMD EPYC).", "HSE06 single point with band energies (10 atoms, 45 k-points, bands at 6 k-points): 21 s on 16 vCPUs (AMD EPYC).", "Together these used 43 vCPU-minutes."]}}